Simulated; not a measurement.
{"formula": "Y2OS2", "space_group": "P2_1/c", "property": "point defect", "of": {"defect": "interstitial H"}, "method": {"name": "HSE06 supercell at one k-point, with the atoms held where r²SCAN left them after a search in PBEsol, and corrected for its size", "program": "VASP 6.6.1, with our DFT code for the band gap and the permittivities, and pydefect 0.10.1 for the correction", "known_error": "Hydrogen's levels were 0.09 eV from measured ones on average in eight semiconductors, though in wide gaps it came out deep where a shallow state is also seen."}, "notes": ["Charges from +1 to −1 were calculated, in a supercell of 60 atoms whose images lie 9.7 Å apart. There, at one mean-value k-point, away from Γ, VASP relaxed eleven defect structures with PBEsol, and then, with r²SCAN, the best at each charge that the defect held. A relaxation stops, often at its first step in the second functional, once it is predicted to gain under 4 meV more in the first or 8 meV in the second, and that gain is counted. One that runs out of steps may have up to 50 meV left. The size correction (after Kumagai and Oba) uses a static permittivity of 15.8 to 17.3 by axis.", "Only its likeliest places were calculated, so a lower one may have been missed. Only the nearest neighbours are listed, so longer bonds may be left out.", "The remaining notes are on the crystal's structure and ground state.", "The gap in r²SCAN is typically 20 to 30% too narrow, by our tests."], "caution": "Some of these results are doubtful; see the notes after them.", "structure": {"cell": {"a": 8.282, "b": 6.89, "c": 6.866, "beta": 99.48}, "sites": [["Y", "4e", 0.0757, 0.1444, 0.3217], ["Y", "4e", 0.3612, 0.5541, 0.2497], ["O", "4e", 0.1166, 0.0872, 0.6494], ["S", "4e", 0.1801, 0.6335, 0.5758], ["S", "4e", 0.4241, 0.2234, 0.4694]], "relaxed_in": "r²SCAN", "starting_structure": "a measured one from the Crystallography Open Database"}, "values": {"host_band_gap_eV": 3.58, "stable_charges": [1, -1], "transition_levels": [{"charges": "+1/-1", "above_valence_band_eV": 1.99, "below_conduction_band_eV": 1.59}]}, "ground_state": {"method": "r²SCAN", "program": "our DFT code", "energy_above_hull_meV_per_atom": 11, "magnetic_order": "none"}, "notes_on_the_results": {"notes": ["VASP then ran HSE06 on three of the defect's structures and on the perfect cell, with the atoms held. Those are the states that were stable in r²SCAN or might become so, and the hybrid hasn't tested any other charge. The valence-band top is the perfect cell's highest level, moved by r²SCAN's step from its k-point to the true top, and the gap of 3.6 eV is HSE06's by our DFT code.", "As the Fermi level rises through the gap, the defect's charge goes from +1 to −1. (+1/−1) lies 1.99 eV above the valence-band top and 1.59 eV below the conduction-band bottom. It takes more than one electron at once (negative U), and there the charge 0 lies 0.87 eV higher.", "Counting from the valence-band top, the study from r²SCAN's energies, in the same gap, has (+1/−1) at 1.97 eV.", "At a charge of +1, it has 1 S at 1.37 Å. At a charge of −1, it has 3 Y at 2.15 to 2.42 Å, 1 S at 2.57 Å and 1 O at 2.62 Å.", "HSE06 often makes so wide a gap too narrow, by a few tenths of an eV or, in the widest, by over 2 eV, so levels may lie further from one edge or both than is given, and one just inside the true gap may be missed."]}, "run_times": {"this_property": ["Our DFT code, r²SCAN single point (20 atoms, 24 k-points): 11 s on 4 vCPUs (AMD EPYC).", "Our DFT code, HSE06 single point with band energies (20 atoms, 24 k-points, bands at 1 k-point): 1.8 min on 16 vCPUs (AMD EPYC).", "Our DFT code, r²SCAN single point with band energies (20 atoms, 54 k-points, bands at 4 k-points): 18 s on 4 vCPUs (AMD EPYC).", "Our DFT code, r²SCAN DFPT Γ-point phonons, permittivity and Born charges with their ground state (20 atoms, 24 k-points, further k-points of its own for the field's response): 55 s on 16 vCPUs (AMD EPYC).", "pydefect, finite-size charge corrections, 13 runs: 2 to 3 s each on 4 vCPUs (AMD EPYC), summing to 37 s.", "Its runs, timed or not, include those on the perfect crystal, and the semilocal search for the defect's structures."]}}